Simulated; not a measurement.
{"formula": "RbKFe2Se4", "space_group": "C2", "property": "Bader charges", "method": {"name": "r²SCAN+rVV10, with Bader's analysis of the density", "program": "our DFT code", "known_error": "In our tests on over 100 crystals, our DFT code's and VASP's mean charges of an element differed by 0.01 e in the median, and by about 0.3 e at most, in perchlorates, where our DFT code's match a calculation with all the electrons."}, "notes": ["A Bader charge is not an oxidation state: in a salt it's usually smaller, and in an alloy it also counts how the atoms share the space.", "Our own script averages the atoms' charges, and gives any maximum of the density on a bond between two like atoms of a non-metal or metalloid to those atoms.", "The remaining notes are on the crystal's structure and ground state.", "Without a U, the gap in r²SCAN+rVV10 of a compound with moments on an open d shell can be several times too narrow.", "r²SCAN+rVV10 can choose the wrong magnetic order, or give one to a crystal that really has none."], "structure": {"cell": {"a": 7.307, "b": 11.813, "c": 5.662, "beta": 113.3}, "sites": [["Rb", "2a", 0, 0, 0], ["K", "2b", 0, 0.7214, 0.5], ["Fe", "2a", 0, 0.3612, 0], ["Fe", "2b", 0, 0.3552, 0.5], ["Se", "4c", 0.1968, 0.4717, 0.3551], ["Se", "4c", 0.2017, 0.2467, 0.8576]], "relaxed_in": "r²SCAN+rVV10", "starting_structure": "a calculated one from the Open Quantum Materials Database"}, "values": {"mean_charges_e": {"Rb": 0.81, "K": 0.84, "Fe": 0.95, "Se": -0.89}, "mean_basin_volumes_Å3": {"Rb": 27.7, "K": 22.7, "Fe": 12.8, "Se": 37.1}}, "ground_state": {"method": "r²SCAN+rVV10", "program": "our DFT code", "energy_above_hull_meV_per_atom": 2, "magnetic_order": "ferrimagnetic"}, "notes_on_the_results": {"notes": ["The remaining notes are on the crystal's structure and ground state.", "Its opposed Fe moments are equal, as in an antiferromagnet, and it counts as ferrimagnetic only because no symmetry relates their sites."]}, "run_times": {"this_property": ["Our DFT code, r²SCAN+rVV10 single point with Bader charges (8 atoms, 200 k-points, spin-polarised): 44 s on 16 vCPUs (Intel Xeon)."]}}